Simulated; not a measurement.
{"material": "Fm-3m YP(100) on Fm-3m NdSe(100)", "family": "joints between two conductors", "design": {"substrate": "NdSe", "film": "YP", "fit": 1}, "method": "One abrupt interface between two stoichiometric slabs in vacuum, at 0 K, with the film strained to the substrate. Indices are on the axes of each space group's standard setting. Each crystal was relaxed beforehand in r²SCAN+rVV10 in VASP. The learned potential PET-MAD ranked its faces and endings, and with D3 chose the arrangement, and but for magnetic metals and some other magnets set the film's thinning and inner displacements and each slab's far face, which DFT holds as they are. r²SCAN+rVV10 in our DFT code (PAW, 480 eV, dipole correction) relaxed up to 6 Å on each side of the interface, and the same atoms of each slab alone, for up to three pairs of endings. The values are those of the pair with the highest work of separation less the cost of its two cuts, which is the potential's less what the bare slabs gain in DFT.", "check_against_measurements": {"summary": "The works were compared with published values for 30 pairs. The 6 pairs of solid elements, whose values rest on estimated surface energies, were 0.27 J/m² off (root mean square), but the 24 of a metal on a carbide, nitride or boride, mostly measured as liquid drops and then raised by 28% (the median by which the solid metals' calculated surface energies exceed their liquids' measured surface tensions), were 1.3 J/m² too high on average, and their differences hardly beat predicting none (1.15 against 1.26 J/m²). The work functions of 41 faces, nearly all of elements, were 0.31 eV off, and 0.11 eV too low on average. Works between other compounds, and the distance, are unchecked. About a fifth of the library was added after this comparison: most of its magnets, ordered alloys and semimetals, every crystal of over 24 atoms, and those with Pr, Nd or a noble gas.", "properties": {"work of separation": {"bar": "missed, with an error in a change of 1.18 J/m², against a bar of 0.45 and 1.44 for predicting no change", "least_change_taken_as_resolved": "1.45 J/m²"}, "contact potential": {"bar": "missed, with an error in a change of 0.41 eV, against a bar of 0.30 and 0.82 for predicting no change", "least_change_taken_as_resolved": "0.45 eV"}}}, "warnings": ["The 4f electrons of Nd are held in the core, as for a trivalent atom, by pslibrary's PAW files with an added f projector that was set by agreement with VASP.", "Nothing tests how far the two crystals would react in time, or whether this interface could be grown. Other faces, endings or oxygen contents can give very different values."], "caution": "Some of these results are doubtful; see the notes after them.", "substrate": {"formula": "NdSe", "space_group": "Fm-3m", "lattice_lengths_A": [5.956, 5.956, 5.956], "face": "(100)", "cells_in_the_ending": 1, "outer_planes_before_relaxing": "NdSe, NdSe at 3.0 Å", "on_the_relaxed_bare_face": "each element's outermost atom lies at a depth of 0.0 Å for Se and 0.4 Å for Nd", "bare_work_function_eV": 2.52}, "film": {"formula": "YP", "space_group": "Fm-3m", "lattice_lengths_A": [5.67, 5.67, 5.67], "face": "(100)", "cells_in_the_ending": 1, "outer_planes_before_relaxing": "YP, YP at 2.8 Å", "on_the_relaxed_bare_face": "each element's outermost atom lies at a depth of 0.0 Å for P and 0.1 Å for Y", "note": "The lattice lengths are the unstrained crystal's, and the bare levels the strained film's.", "bare_work_function_eV": 4.04}, "fit": "10 cells of YP(100) on 9 of NdSe(100), with [021] along [011], in 159.6 Å² and 172 atoms; the film is strained by −0.3% and −0.3% in the plane and +0.3% along its normal", "values": {"work_of_separation_J_per_m2": 0.94, "shortest_distance_across_A": 2.95, "contact_potential_eV": 1.52}, "standard_errors": {"contact_potential_eV": 0.06}, "definitions": {"work_of_separation_J_per_m2": "The energy to part the interface into two relaxed slabs, with the film still strained.", "shortest_distance_across_A": "The shortest distance between an atom of the substrate and one of the film.", "contact_potential_eV": "The film's work function less the substrate's, on the bare faces that join.", "standard_errors": "Rough allowances for tied endings, a field in a slab, charge in r²SCAN's bands or a semimetal's gap on the k-mesh. They aren't statistical, and leave out the method's own error."}, "search": ["the learned potential PET-MAD, with D3's dispersion, relaxed 32 placings, and has a work of separation of 0.85 J/m² for this one", "NdSe ends, before relaxing and in one cell of its face, in NdSe, NdSe at 3.0 Å", "YP ends, before relaxing and in one cell of its face, in YP, YP at 2.8 Å", "the potential has no spin, and was given La in place of Nd"], "other_endings": [], "bonding": "shortest distance across 2.95 Å (P–Nd, the film's atom first); contacts within 1.17 times their covalent radii and 0.7 Å of both atoms' shortest: P–Nd 7.5 per nm² at 2.95–3.39 Å, Y–Se 3.1 per nm² at 3.09–3.53 Å, Y–Nd 5.6 per nm² at 3.49–3.91 Å", "structure": {"cell_A": [[12.635, 0.0, 0.0], [0.0, 12.635, 0.0], [0.0, 0.0, 38.4]], "symbols": "Nd Se Nd Se Nd Se Nd Se Nd Se Nd Se Nd Se Nd Se Nd Se Nd Se Nd Se Nd Se Nd Se Nd Se Nd Se Nd Se Nd Se Nd Se Nd Se Nd Se Nd Se Nd Se Nd Se Nd Se Nd Se Nd Se Nd Se Nd Se Nd Se Nd Se Nd Se Nd Se Nd Se Nd Se Nd Se Nd Se Y P Y P Y P Y P Y P Y P Y P Y P Y P Y P Y P Y P Y P Y P Y P Y P Y P Y P Y P Y P Y P Y P Y P Y P Y P Y P Y P Y P Y P Y P Y P Y P Y P Y P Y P Y P Y P Y P Y P Y P Y P Y P Y P Y P Y P Y P Y P Y P Y P Y P", "substrate_atoms": 72, "positions_from_the_learned_potential_A": [[2.1, 2.11, 7.58], [12.63, 0.01, 7.26], [12.63, 0.0, 10.45], [2.11, 2.11, 10.49], [2.09, 2.11, 13.46], [12.63, 12.63, 13.57], [12.55, 0.08, 16.67], [2.03, 2.17, 16.46], [2.1, 6.32, 7.58], [12.63, 4.22, 7.26], [12.63, 4.21, 10.45], [2.11, 6.32, 10.49], [2.11, 6.33, 13.46], [12.63, 4.22, 13.61], [0.01, 4.31, 16.74], [2.18, 6.4, 16.46], [2.1, 10.54, 7.58], [12.63, 8.43, 7.26], [12.63, 8.43, 10.45], [2.11, 10.53, 10.49], [2.1, 10.54, 13.48], [0.0, 8.43, 13.56], [0.09, 8.5, 16.66], [2.07, 10.6, 16.54], [6.32, 2.11, 7.58], [4.21, 0.01, 7.26], [4.21, 0.0, 10.45], [6.32, 2.11, 10.49], [6.32, 2.09, 13.45], [4.2, 12.63, 13.61], [4.11, 12.63, 16.72], [6.25, 2.02, 16.45], [6.32, 6.32, 7.58], [4.21, 4.22, 7.26], [4.21, 4.21, 10.45], [6.32, 6.32, 10.49], [6.34, 6.32, 13.46], [4.21, 4.21, 13.52], [4.22, 4.22, 16.46], [6.41, 6.24, 16.45], [6.32, 10.54, 7.58], [4.21, 8.43, 7.26], [4.21, 8.43, 10.45], [6.32, 10.53, 10.49], [6.32, 10.52, 13.48], [4.22, 8.43, 13.62], [4.33, 8.42, 16.76], [6.35, 10.44, 16.51], [10.53, 2.11, 7.58], [8.42, 0.01, 7.26], [8.42, 0.0, 10.45], [10.53, 2.11, 10.49], [10.52, 2.1, 13.48], [8.42, 12.62, 13.57], [8.33, 12.54, 16.67], [10.45, 2.06, 16.52], [10.53, 6.32, 7.58], [8.42, 4.22, 7.26], [8.42, 4.21, 10.45], [10.53, 6.32, 10.49], [10.54, 6.32, 13.49], [8.43, 4.2, 13.61], [8.44, 4.09, 16.73], [10.62, 6.34, 16.54], [10.53, 10.54, 7.58], [8.42, 8.43, 7.26], [8.42, 8.43, 10.45], [10.53, 10.53, 10.49], [10.53, 10.53, 13.5], [8.44, 8.42, 13.56], [8.51, 8.32, 16.67], [10.53, 10.52, 16.62], [11.78, 6.68, 31.02], [10.52, 4.15, 31.14], [10.51, 4.15, 28.29], [11.78, 6.68, 28.26], [11.78, 6.68, 25.44], [10.51, 4.15, 25.44], [10.51, 4.15, 22.61], [11.74, 6.67, 22.59], [11.66, 6.63, 19.85], [10.51, 4.16, 19.56], [0.41, 2.89, 31.02], [11.78, 0.36, 31.14], [11.78, 0.36, 28.29], [0.4, 2.88, 28.26], [0.41, 2.88, 25.44], [11.78, 0.36, 25.44], [11.79, 0.32, 22.61], [0.41, 2.85, 22.64], [0.5, 2.77, 19.97], [11.88, 0.31, 19.65], [1.67, 11.73, 31.02], [0.41, 9.2, 31.14], [0.41, 9.2, 28.29], [1.67, 11.73, 28.26], [1.67, 11.73, 25.44], [0.41, 9.2, 25.44], [0.37, 9.19, 22.61], [1.68, 11.7, 22.59], [1.72, 11.62, 19.86], [0.34, 9.1, 19.65], [7.99, 5.41, 31.02], [6.73, 2.89, 31.14], [6.72, 2.88, 28.29], [7.99, 5.41, 28.26], [7.99, 5.41, 25.44], [6.72, 2.88, 25.44], [6.76, 2.92, 22.64], [7.98, 5.45, 22.64], [7.89, 5.53, 19.97], [6.79, 3.02, 19.71], [9.25, 1.62, 31.02], [7.99, 11.73, 31.14], [7.99, 11.73, 28.29], [9.25, 1.62, 28.26], [9.25, 1.62, 25.44], [7.99, 11.73, 25.44], [8.02, 11.75, 22.61], [9.28, 1.63, 22.6], [9.35, 1.69, 19.88], [8.05, 11.85, 19.64], [10.51, 10.47, 31.02], [9.25, 7.94, 31.14], [9.25, 7.94, 28.29], [10.51, 10.47, 28.26], [10.51, 10.47, 25.44], [9.25, 7.94, 25.44], [9.23, 7.98, 22.61], [10.51, 10.47, 22.54], [10.51, 10.48, 19.7], [9.14, 8.01, 19.65], [4.2, 4.15, 31.02], [2.94, 1.62, 31.14], [2.93, 1.62, 28.29], [4.2, 4.15, 28.26], [4.2, 4.15, 25.44], [2.93, 1.62, 25.44], [2.96, 1.58, 22.64], [4.19, 4.15, 22.69], [4.19, 4.14, 20.08], [3.06, 1.54, 19.72], [5.46, 0.36, 31.02], [4.2, 10.47, 31.14], [4.2, 10.47, 28.29], [5.46, 0.36, 28.26], [5.46, 0.36, 25.44], [4.2, 10.47, 25.44], [4.19, 10.46, 22.61], [5.49, 0.36, 22.64], [5.58, 0.45, 19.98], [4.2, 10.46, 19.55], [6.72, 9.2, 31.02], [5.46, 6.68, 31.14], [5.46, 6.68, 28.29], [6.72, 9.2, 28.26], [6.72, 9.2, 25.44], [5.46, 6.68, 25.44], [5.42, 6.72, 22.63], [6.71, 9.24, 22.6], [6.67, 9.31, 19.88], [5.32, 6.74, 19.7], [2.93, 7.94, 31.02], [1.67, 5.41, 31.14], [1.67, 5.41, 28.29], [2.93, 7.94, 28.26], [2.93, 7.94, 25.44], [1.67, 5.41, 25.44], [1.62, 5.38, 22.63], [2.89, 7.93, 22.64], [2.81, 7.84, 19.96], [1.59, 5.28, 19.7]], "relaxed_positions_A": [[2.1, 2.11, 7.58], [12.63, 0.01, 7.26], [12.63, 0.0, 10.45], [2.11, 2.11, 10.49], [2.08, 2.1, 13.37], [12.62, 12.63, 13.51], [12.55, 0.09, 16.59], [2.01, 2.19, 16.32], [2.1, 6.32, 7.58], [12.63, 4.22, 7.26], [12.63, 4.21, 10.45], [2.11, 6.32, 10.49], [2.1, 6.34, 13.37], [12.62, 4.21, 13.58], [0.01, 4.36, 16.72], [2.2, 6.41, 16.33], [2.1, 10.54, 7.58], [12.63, 8.43, 7.26], [12.63, 8.43, 10.45], [2.11, 10.53, 10.49], [2.08, 10.55, 13.39], [0.0, 8.44, 13.51], [0.1, 8.5, 16.59], [2.06, 10.58, 16.39], [6.32, 2.11, 7.58], [4.21, 0.01, 7.26], [4.21, 0.0, 10.45], [6.32, 2.11, 10.49], [6.32, 2.07, 13.37], [4.21, 12.62, 13.57], [4.04, 12.63, 16.7], [6.23, 2.0, 16.31], [6.32, 6.32, 7.58], [4.21, 4.22, 7.26], [4.21, 4.21, 10.45], [6.32, 6.32, 10.49], [6.35, 6.32, 13.37], [4.21, 4.21, 13.43], [4.22, 4.22, 16.26], [6.42, 6.22, 16.32], [6.32, 10.54, 7.58], [4.21, 8.43, 7.26], [4.21, 8.43, 10.45], [6.32, 10.53, 10.49], [6.34, 10.5, 13.39], [4.21, 8.43, 13.58], [4.38, 8.41, 16.72], [6.35, 10.46, 16.38], [10.53, 2.11, 7.58], [8.42, 0.01, 7.26], [8.42, 0.0, 10.45], [10.53, 2.11, 10.49], [10.51, 2.08, 13.39], [8.42, 12.61, 13.51], [8.32, 12.54, 16.59], [10.47, 2.05, 16.38], [10.53, 6.32, 7.58], [8.42, 4.22, 7.26], [8.42, 4.21, 10.45], [10.53, 6.32, 10.49], [10.56, 6.33, 13.39], [8.44, 4.21, 13.57], [8.43, 4.03, 16.71], [10.59, 6.34, 16.38], [10.53, 10.54, 7.58], [8.42, 8.43, 7.26], [8.42, 8.43, 10.45], [10.53, 10.53, 10.49], [10.53, 10.52, 13.4], [8.44, 8.41, 13.51], [8.51, 8.31, 16.59], [10.53, 10.52, 16.46], [11.78, 6.68, 30.84], [10.51, 4.16, 30.96], [10.51, 4.16, 28.11], [11.77, 6.68, 28.09], [11.78, 6.68, 25.27], [10.51, 4.16, 25.27], [10.51, 4.16, 22.46], [11.74, 6.67, 22.42], [11.65, 6.64, 19.69], [10.51, 4.17, 19.29], [0.41, 2.89, 30.84], [11.78, 0.37, 30.96], [11.78, 0.37, 28.11], [0.4, 2.89, 28.09], [0.4, 2.89, 25.27], [11.78, 0.37, 25.27], [11.79, 0.33, 22.44], [0.41, 2.86, 22.45], [0.52, 2.75, 19.79], [11.89, 0.3, 19.47], [1.67, 11.74, 30.84], [0.41, 9.21, 30.96], [0.4, 9.21, 28.11], [1.67, 11.74, 28.09], [1.67, 11.74, 25.27], [0.4, 9.21, 25.27], [0.37, 9.2, 22.44], [1.68, 11.7, 22.42], [1.72, 11.62, 19.69], [0.33, 9.1, 19.47], [7.99, 5.42, 30.84], [6.72, 2.89, 30.96], [6.72, 2.89, 28.11], [7.98, 5.42, 28.09], [7.99, 5.42, 25.27], [6.72, 2.89, 25.27], [6.77, 2.92, 22.47], [7.98, 5.46, 22.45], [7.87, 5.57, 19.79], [6.82, 3.04, 19.53], [9.25, 1.63, 30.84], [7.99, 11.74, 30.96], [7.99, 11.74, 28.11], [9.25, 1.63, 28.09], [9.25, 1.63, 25.27], [7.99, 11.74, 25.27], [8.03, 11.75, 22.44], [9.28, 1.64, 22.42], [9.37, 1.69, 19.7], [8.06, 11.86, 19.47], [10.51, 10.47, 30.84], [9.25, 7.95, 30.96], [9.25, 7.95, 28.11], [10.51, 10.47, 28.09], [10.51, 10.47, 25.27], [9.25, 7.95, 25.27], [9.24, 7.99, 22.44], [10.51, 10.48, 22.38], [10.51, 10.48, 19.55], [9.13, 8.03, 19.47], [4.2, 4.16, 30.84], [2.93, 1.63, 30.96], [2.93, 1.63, 28.11], [4.19, 4.16, 28.09], [4.2, 4.16, 25.27], [2.93, 1.63, 25.27], [2.96, 1.58, 22.47], [4.19, 4.16, 22.48], [4.2, 4.15, 19.85], [3.08, 1.53, 19.52], [5.46, 0.37, 30.84], [4.2, 10.48, 30.96], [4.2, 10.47, 28.11], [5.46, 0.37, 28.09], [5.46, 0.37, 25.27], [4.2, 10.47, 25.27], [4.19, 10.47, 22.46], [5.5, 0.37, 22.45], [5.61, 0.48, 19.79], [4.2, 10.47, 19.29], [6.72, 9.21, 30.84], [5.46, 6.68, 30.96], [5.46, 6.68, 28.11], [6.72, 9.21, 28.09], [6.72, 9.21, 25.27], [5.46, 6.68, 25.27], [5.43, 6.73, 22.47], [6.71, 9.24, 22.42], [6.68, 9.33, 19.7], [5.31, 6.78, 19.52], [2.93, 7.95, 30.84], [1.67, 5.42, 30.96], [1.67, 5.42, 28.11], [2.93, 7.95, 28.09], [2.93, 7.95, 25.27], [1.67, 5.42, 25.27], [1.62, 5.39, 22.47], [2.89, 7.94, 22.45], [2.78, 7.82, 19.78], [1.57, 5.27, 19.51]], "largest_force_eV_per_A": 0.03}, "notes_on_the_results": {"warnings": ["YP has few states at its Fermi level, which its faces, strain or doping can therefore move, and it's calculated without spin–orbit coupling. On this k-mesh its slab shows a gap of 0.12 eV, within which that level is unsure, and the standard errors allow half of it."]}, "run_times": ["structure search with the learned potential PET-MAD and D3 (172 atoms): 108 s on 16 vCPUs (Intel Xeon).", "r²SCAN+rVV10 relaxation of a slab in our DFT code, 3 runs (72 to 172 atoms): 45 to 819 s each on 16 vCPUs (Intel Xeon).", "r²SCAN+rVV10 single point of a slab in our DFT code (172 atoms): 325 s on 60 vCPUs (AMD EPYC).", "r²SCAN+rVV10 single point of a slab in our DFT code, 2 runs (72 to 100 atoms): 72 to 105 s each on 16 vCPUs (Intel Xeon)."]}